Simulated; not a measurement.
{"formula": "Cs2UO4", "space_group": "I4/mmm", "property": "refractive index and optical absorption", "method": {"name": "r²SCAN with spin–orbit coupling, by independent particles, with the shift that would give HSE06's gap without the coupling, and without excitons, local fields or phonons", "program": "dft", "known_error": "In our tests it missed 15 measured gaps of compounds of Tl, Pb or Bi by 0.4 eV on average, mostly too low, and eight refractive indices were 4% too high."}, "notes": ["Each transition is smeared by 0.1 eV, which limits how well an onset is placed.", "The remaining notes are on the crystal's structure and ground state.", "Where empty 5f levels set the gap, that in r²SCAN can be far narrower than a hybrid functional's, and we haven't tested it against measurement.", "With spin–orbit coupling a gap in r²SCAN is usually too narrow, so it needn't be nearer the real one than the gap without."], "caution": "Some of these results are doubtful; see the notes after them.", "values": {"refractive_index_at_long_wavelengths": 1.89, "electronic_permittivity": 3.56, "refractive_index_at_589_nm": 1.93, "birefringence_at_long_wavelengths": 0.017, "birefringence_at_589_nm": 0.0, "abbe_number": 28, "onset_of_direct_absorption_at_1_per_μm_eV": 3.82, "onset_above_band_gap_eV": 0.68, "onset_of_direct_absorption_at_10_per_μm_eV": 4.4, "direct_absorption_at_589_nm_per_μm": 0, "efficiency_of_an_ideal_solar_cell_0.5_μm_thick_by_direct_absorption_percent": 0.4}, "structure": {"cell": {"a": 4.404, "c": 14.974}, "sites": [["Cs", "4e", 0, 0, 0.3445], ["U", "2a", 0, 0, 0], ["O", "4c", 0, 0.5, 0], ["O", "4e", 0, 0, 0.1284]], "relaxed_in": "r²SCAN", "starting_structure": "a calculated one from the Materials Project"}, "ground_state": {"method": "r²SCAN", "program": "dft", "energy_above_hull_meV_per_atom": 0, "magnetic_order": "none"}, "notes_on_the_results": {"notes": ["Every transition is moved up by 1.73 eV, which without the coupling would make the least direct gap 3.81 eV, as in HSE06. The coupling narrows r²SCAN's least direct gap by 0.34 eV, to 1.74 eV, which the shift makes 3.47 eV. It narrows r²SCAN's band gap by 0.52 eV, and the same change turns the 3.67 eV in HSE06 into 3.14 eV.", "Direct absorption that is under 1 per μm, but can still matter in a thick piece, begins at the least direct gap of 3.47 eV.", "Some polarisation reaches 1 per μm at 3.74 eV, and at 4.26 eV all of them do, a spread of 0.51 eV. By axis, it is first reached at 3.74 eV across c and 4.26 eV along c.", "Up to 10 eV, the mean ε₂, smoothed, has 5 peaks, of which the lowest in energy and the most prominent are 1.1 at 4.5 eV, 2.0 at 5.1 eV, 2.4 at 6.4 eV and 2.4 at 7.6 eV.", "Sunlight (AM1.5G) offers 1.2 mA/cm² above the band gap of 3.14 eV, of which a film 500 nm thick on a mirror, with no reflection at its front, absorbs 0.2 by direct transitions. With only the radiative loss of a perfect absorber with that gap, a film's efficiency would be 0.4%. With so indirect a gap a real film also absorbs with a phonon's help, as silicon does, and could be far more efficient.", "Without the coupling, by the same functional and shift, absorption would reach 1 per μm at 4.46 eV, which is 0.79 eV above its band gap of 3.67 eV; the spread between polarisations would be 0.32 eV; the index at 589 nm would be 1.94; the Abbe number would be 28.4; a film's efficiency would be 0.0%.", "With an empty 5f shell, the real absorption can begin far under HSE06's gap. UO₃'s begins about 1 eV under it (Wei et al., Chem. Sci. 16, 6744, 2025), and uranyl salts absorb from 2.5 eV (Skrodzki et al., Sci. Rep. 8, 11629, 2018), though our HSE06 gives UO₂F₂ a gap of 5.0 eV. r²SCAN misplaces the f levels of uranium, so the transitions from or to them are unreliable.", "HSE06's own gap with the coupling is 3.01 eV, where this spectrum takes 3.14."]}, "run_times": {"this_property": ["HSE06 single point with band energies (7 atoms, 75 k-points, bands at 5 k-points): 47 s on 16 vCPUs (AMD EPYC).", "r²SCAN+SOC single point with band energies (7 atoms, 75 k-points, with a search for the band edges over many further k-points): 19 s on 16 vCPUs (AMD EPYC).", "r²SCAN+SOC single point with independent-particle optics (7 atoms, 147 k-points, 18,375-point k-mesh for the optics, 82 empty bands): 11 min on 32 vCPUs (AMD EPYC).", "r²SCAN single point with independent-particle optics (7 atoms, 147 k-points, 18,375-point k-mesh for the optics, 41 empty bands): 1.7 min on 16 vCPUs (AMD EPYC).", "r²SCAN single point with independent-particle optics (7 atoms, 147 k-points, 41 empty bands): 83 s on 4 vCPUs (AMD EPYC).", "Together these used 6.6 vCPU-hours."]}}